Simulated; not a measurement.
{"property": "capture of carriers at a defect's level", "host": "wurtzite AlN", "formula": "AlN", "space_group": "P6_3mc", "defect": "C on a site of N next to Zr on a site of Al", "symbol": "C_N–Zr_Al", "level": "(+3/+2)", "series": ["Capture at the levels of C_N–Zr_Al in wurtzite AlN", "Capture at the (+3/+2) level of C_N in wurtzite AlN, alone and with a neighbouring defect", "Capture at the (+3/+2) level of Zr_Al in wurtzite AlN, alone and with a neighbouring defect"], "method": "Every value is calculated by DFT, and not measured, in our plane-wave PAW DFT code. Each is under its method's name: the screened hybrid HSE06; DD-r²SCAN, which is r²SCAN with a share of 1/ε∞ = 0.236 of unscreened exact exchange; the middle-range hybrid HISS; or plain r²SCAN, whose gap is too narrow. The cell has 160 sites, on r²SCAN's lattice, with one mean-value k-point and smooth cutoffs centred on 480 eV (HSE06 and HISS) and 510 eV (DD-r²SCAN and r²SCAN). Each charge's start came from a search of many sites, shapes and spins in r²SCAN and HSE06, on an earlier build. HSE06 relaxed those starts. To find two states that a downhill path joins, one charge's structure is then given the other charge and relaxed. Each method relaxed both states at those spins, and followed each along the line through the minima, with closed shells kept unpolarised. Lower electronic states were searched for at both minima's structures, and not at the other points. The points take a looser SCF tolerance than the default, which moved a test's energy by under 0.2 meV. Where the carrier leaves its orbital on the defect, the difference of the two curves is extended as a straight line. Levels have Kumagai and Oba's correction (Phys. Rev. B 89, 195205), and count from that method's own band edges. The ions beyond the cell are added, as a second vibration that a point charge displaces, to the relaxation energies, Huang–Rhys factors, light, barriers and cross-sections. Cross-sections follow Alkauskas, Yan and Van de Walle (Phys. Rev. B 90, 075202), on each method's anharmonic curves. All take HSE06's electron–phonon coupling with the bands within 26 meV of the edge, uncorrected for the cell's charge, and a point charge's Sommerfeld factor at HSE06's harmonic mean mass. That analysis is by our own code. There is no spin–orbit coupling, dispersion term, vibrational entropy or narrowing of the gap by vibrations.", "lab_check": {"result": "This kind missed most of the marks that were set before it was compared with measurements. Only its levels passed. The figures are HSE06's, mostly for Si, Ge and GaN, and no gate oxide or silicon nitride was checked.", "levels": "Passed in HSE06 and DD-r²SCAN, and missed in the other two. 55 of 57 were found, and missed by 0.13 eV on average (10% of the gap), and by up to 0.67. DD-r²SCAN's missed by 0.13, HISS's by 0.18 and r²SCAN's by 0.28. Differences within a host missed by 0.14 eV, which is 90% of their mean size, though those over 0.2 eV had the right sign in 93% of pairs. The only three in oxides (Ga₂O₃ and ZnO) were all about 0.4 eV too shallow (34 to 71% of their depth). HSE06's gaps of GaN and AlN are 8% too narrow, and the other hybrids' 5 to 16% too wide. Oxides' gaps may be further off.", "relaxation_energies": "Missed. 20 were too large by 0.17 eV on average (53% of the measured mean), as an offset and not a factor, and the other hybrids' were larger still. In GaN about 0.07 eV of that comes from how the measured ones are defined. Changes within a host were good to 28%, and those over 0.1 eV had the right sign in 96% of pairs. Ten phonon energies were 37% too low, largely as they leave out the ions beyond the cell.", "light": "Missed. All 16 energies were too low, by 0.45 eV on average (17%; DD-r²SCAN's missed by 12% and HISS's by 11%) and by up to 1.3 in ZnO, though changes over 0.2 eV within a host all had the right sign. Ten widths in GaN were within 11% on average, but their order was unreliable.", "cross_sections": "Missed badly. 30 of 44 got a value. The 16 that release under three times their relaxation energy were off by a median factor of 10, and by up to 10⁵. The other 14 were off by a median factor of about 6,000, and by up to 10¹⁰ or more, nearly all too low, as were all 7 at attractive centres.", "barriers": "Missed. The cross-sections' own had a value for only 11, which missed by 0.02 eV on average, or as much as their size. Of the 16 classical barriers on the curves, 8 were under 0.1 eV, and the rest were 0.12 to 2.3 eV. So a high barrier or a small cross-section here doesn't show that the real capture is slow."}, "known_error": "A random sample, of 69 levels of 25 defects, was repeated in HSE06 in a cell about twice as large, at one k-point. In gaps over 2 eV the levels moved by 0.3% of the gap on average, the relaxation energies by 1.5% of their mean and the barriers by 5% of theirs. In narrower gaps those were 1.3%, 7% and 27%, the last mostly in a few cases. Cross-sections typically moved under twofold, but at worst by over 10⁵ (in Ge). By the later, fuller set of those repeats, about one in nine distances between the minima, and one in seven Huang–Rhys factors, moved by 10% or more. Searching 26 crossings in all coordinates changed their barriers by about 20% of their mean, and lowered 5 by over 0.1 eV. In a small cell, VASP's HSE06 repeated 172 sums of the two relaxation energies to 0.3% of their mean in the wider gaps, and to 0.5% in the narrower. In one more it ended in another electronic state, and was 55% higher. A barrier that rests on an extended curve is rough. Searching 61 defects again, with three times the random moves, found a lower state at 7 of their 183 stable charges (4%).", "definitions": "Q is the mass-weighted distance along the straight line from the higher charge's minimum (x = 0) to the lower's (x = 1). A charge's relaxation energy is its energy at the other's structure above its own minimum. Its phonon energy is from the cell's curvature along Q about that minimum, and its Huang–Rhys factor counts the phonons in its relaxation. A barrier on the curves is the least classical energy at which the two states meet, with the carrier at its band's edge. Tunnelling or a crossing off the line can make a real activation energy far lower, and a repulsive centre's field adds to it. Marcus's is (released − λ)²/4λ, for the mean relaxation energy λ, where the two are within twofold. A capture is inverted if it releases more than the final charge's relaxation energy. Light's energies are vertical ones, between the level and that band's edge. They're given where they lie in the gap and both charges keep the carrier on the defect, and don't show that it glows. A width is at half height, for a Gaussian. It takes one vibration along the line for all those in the cell, and so is narrower than they would give wherever soft and stiff ones both take part. A cross-section is for direct capture by many phonons alone, into one final structure, and is the coefficient over √(3kT/m), with the density-of-states mass. It leaves out capture through excited or hydrogen-like states, other vibrations, Auger capture and light, so a real one can be far larger. The carrier is taken to be in its band, though many oxides trap holes by themselves. A host's atom between the sites, with an empty site beside it, has sometimes just swung aside by about 1 Å, with its bonds whole. A small v is a vacancy.", "notes_with_values_in_HSE06_unless_they_name_another_method": ["Some of these results are doubtful; see the notes after them."], "band_gap_eV": {"HSE06": 5.59, "DD-r²SCAN": 6.65, "HISS": 6.62, "r²SCAN": 4.91}, "level_above_valence_band_eV": {"HSE06": 0.27, "DD-r²SCAN": 0.57, "HISS": 0.65, "r²SCAN": -0.63}, "distance_between_the_minima_u½Å": {"HSE06": 6.2, "DD-r²SCAN": 6.15, "HISS": 6.17, "r²SCAN": 6.11}, "longest_move_of_an_atom_Å": {"HSE06": 0.81, "DD-r²SCAN": 0.8, "HISS": 0.81, "r²SCAN": 0.78}, "part_of_each_relaxation_energy_from_ions_beyond_the_cell_eV": 0.2, "states": [{"charge": 3, "net_spin_μB": 1, "structure_in_HSE06": "One C lies 0.85 Å from a 4-fold site of N, with 1 N at 1.50 Å, 2 Al at 1.98 to 2.04 Å and 1 Zr at 2.23 Å. Those two atoms are 2.23 Å apart. Of the host's other atoms, these have drawn together: Al–N from 3.08 to 2.25 Å. Of the host's other atoms, these have drawn apart: Al–N from 1.90 to 3.26 Å.", "relaxation_is_a_rough_one_from_an_extended_curve_in": "HSE06, DD-r²SCAN, HISS and r²SCAN", "relaxation_energy_eV": {"HSE06": 2.13, "DD-r²SCAN": 2.17, "HISS": 2.16}, "phonon_energy_meV": {"HSE06": 74, "DD-r²SCAN": 72, "HISS": 78, "r²SCAN": 67}, "Huang_Rhys_factor": {"HSE06": 28.0, "DD-r²SCAN": 29.0, "HISS": 27.0, "r²SCAN": 43.0}}, {"charge": 2, "net_spin_μB": 2, "structure_in_HSE06": "One C lies 0.34 Å from a 4-fold site of N, with 3 Al at 1.99 to 2.16 Å and 1 Zr at 2.16 Å. One Zr lies on a 4-fold site of Al, with 4 N at 2.02 to 2.90 Å and 1 C at 2.16 Å. Those two atoms are 2.16 Å apart.", "relaxation_energy_eV": {"HSE06": 3.34, "DD-r²SCAN": 3.49, "HISS": 3.49, "r²SCAN": 3.54}, "phonon_energy_meV": {"HSE06": 57, "DD-r²SCAN": 59, "HISS": 60, "r²SCAN": 57}, "Huang_Rhys_factor": {"HSE06": 56.0, "DD-r²SCAN": 57.0, "HISS": 56.0, "r²SCAN": 61.0}}], "electron_capture": {"reaction": "C_N–Zr_Al(+3) + e⁻ → C_N–Zr_Al(+2)", "centre": "attractive", "energy_released_eV": {"HSE06": 5.33, "DD-r²SCAN": 6.08, "HISS": 5.97, "r²SCAN": 5.53}, "barrier_rests_on_an_extended_curve_in": "HSE06, DD-r²SCAN and HISS", "barrier_on_the_curves_eV": {"HSE06": "0.6 to 2.0, by where the extension begins", "DD-r²SCAN": "1.1 to over 2.5, by where the extension begins", "HISS": "0.8 to over 2.5, by where the extension begins", "r²SCAN": "over 2.5"}, "Marcus's_barrier_eV": {"HSE06": 0.62, "DD-r²SCAN": 0.93, "HISS": 0.87, "r²SCAN": 0.41}, "emitted_light_eV": {"HSE06": 1.99, "DD-r²SCAN": 2.59, "HISS": 2.47, "r²SCAN": 1.99}, "its_width_at_0_K_eV": {"r²SCAN": 0.4}, "no_cross_section": "No usable electron–phonon coupling was obtained."}, "hole_capture": {"reaction": "C_N–Zr_Al(+2) + h⁺ → C_N–Zr_Al(+3)", "centre": "repulsive", "energy_released_eV": {"HSE06": 0.27, "DD-r²SCAN": 0.57, "HISS": 0.65, "r²SCAN": -0.63}, "barrier_rests_on_an_extended_curve_in": "r²SCAN", "Marcus's_barrier_eV": {"HSE06": 0.56, "DD-r²SCAN": 0.45, "HISS": 0.42, "r²SCAN": 1.16}, "absorbed_light_that_frees_the_carrier_eV": {"HSE06": 3.61, "DD-r²SCAN": 4.06, "HISS": 4.14, "r²SCAN": 2.91}, "no_cross_section": "No usable electron–phonon coupling was obtained."}, "agreement_between_methods": {"the_level_lies": {"in the gap's lower half": "HSE06, DD-r²SCAN and HISS", "outside the gap": "r²SCAN"}, "the_electron's_capture_is": {"inverted": "HSE06, DD-r²SCAN, HISS and r²SCAN"}, "the_hole's_capture_is": {"not inverted": "HSE06, DD-r²SCAN, HISS and r²SCAN"}, "range_of_λ_among_the_hybrids_as_percent_of_its_mean": 4}, "atoms_in_HSE06": {"orbital_that_takes_the_carrier": "By Löwdin's projections at x = 0.43 and one k-point, which can make like atoms differ, it has 33% on N1 (mostly p), 31% on C1 (mostly p) and 10% on Zr1 (mostly d), and 2% on the half of the atoms that is furthest from the defect.", "bonds_and_near_distances_that_change_most_Å_from_+3_to_+2": ["N1–C1 1.495 → 2.971", "Al4–N1 3.261 → 1.918", "Al4–N6 2.253 → 3.015", "Al3–C1 2.555 → 1.996", "Al2–N5 2.379 → 2.703", "Al5–N6 2.040 → 1.910"], "columns": "atom | place at x = 0, in Å from the defect's middle | move to x = 1, in Å | moments at x = 0 and 1, in μB | Bader charges likewise", "nearest_atoms": ["C1 | -0.95 -0.29 -0.50 | 0.23 -0.43 0.53 | 0.44 0.99 | -1.24 -1.74", "Zr1 | 0.95 0.29 0.50 | 0.13 0.04 0.09 | 0.12 0.20 | 2.30 2.30", "N1 | -1.75 0.16 -1.68 | -0.27 0.20 -0.73 | 0.12 0.07 | -1.86 -2.44", "Al1 | -2.23 0.48 0.80 | 0.08 -0.02 -0.07 | 0.03 0.06 | 2.46 2.46", "N2 | 1.10 2.23 0.05 | 0.02 0.03 0.00 | 0.01 0.01 | -2.20 -2.23", "Al2 | -0.27 -0.67 -2.38 | -0.20 0.08 0.27 | 0.02 0.09 | 2.48 2.46", "N3 | 2.73 -0.60 0.04 | 0.05 -0.03 0.02 | 0.01 0.01 | -2.25 -2.23", "N4 | 1.08 0.33 2.58 | 0.04 0.00 0.05 | 0.01 0.01 | -2.27 -2.25", "Al3 | -0.49 -2.51 0.67 | 0.08 -0.06 0.05 | 0.05 0.06 | 2.42 2.46", "N5 | -0.38 -0.58 -4.75 | -0.05 0.02 -0.06 | 0.00 0.00 | -2.50 -2.48", "Al4 | -1.98 0.34 -4.93 | -0.04 0.02 0.59 | 0.00 0.01 | 2.46 2.48", "Al5 | -1.97 0.33 -9.22 | 0.00 -0.01 -0.04 | 0.00 0.00 | 2.48 2.49", "N6 | -1.96 0.33 -7.18 | -0.02 0.00 -0.17 | 0.00 0.00 | -2.50 -2.48"]}, "curves_in_HSE06": {"columns": "x | Q in u½Å | the cell's energy in eV above its own minimum, of C_N–Zr_Al(+3) | of C_N–Zr_Al(+2). Brackets mark a point that the curve leaves out, as one charge's electrons are changing their state there or before it, and a dash one that wasn't obtained.", "points": ["-0.20 | -1.26 | 1.452 | (4.998)", "-0.15 | -0.90 | 0.614 | (4.050)", "-0.12 | -0.74 | 0.383 | (3.772)", "0.00 | 0.00 | 0.000 | (3.139)", "0.14 | 0.89 | 0.247 | (2.873)", "0.29 | 1.77 | 0.681 | 2.380", "0.43 | 2.66 | 1.088 | 1.704", "0.57 | 3.54 | 1.383 | 1.082", "0.71 | 4.43 | 1.512 | 0.573", "0.86 | 5.31 | (1.396) | 0.186", "1.00 | 6.20 | (1.229) | 0.000", "1.14 | 7.04 | (1.549) | 0.321", "1.18 | 7.31 | (1.848) | 0.622", "1.25 | 7.76 | (2.670) | 1.447", "1.32 | 8.16 | (3.885) | 2.666"]}, "host_crystal": {"primitive_cell_Å": ["3.1071 0.0000 0.0000", "-1.5536 2.6908 0.0000", "0.0000 0.0000 4.9789"], "supercell_matrix": [[-4, 0, 0], [1, -2, 2], [2, 5, 0]], "nearest_image_Å": 12.4, "means_over_directions_in_r²SCAN": {"optical_permittivity": 4.24, "static_permittivity": 8.23, "mean_longitudinal_optical_phonon_meV": 113}, "masses_of_one_band_and_valley_in_HSE06": {"electron": {"density_of_states": 0.3, "harmonic_mean": 0.3}, "hole": {"density_of_states": 1.6, "harmonic_mean": 0.64}}}, "notes_on_the_results": {"notes_with_values_in_HSE06_unless_they_name_another_method": ["C_N–Zr_Al(+2) is never the lowest charge (a negative U), by at least 0.23 eV: +3 and +1 are equal at 0.04 eV from the valence band's edge.", "At the other charge's structure C_N–Zr_Al(+2) has a lower electronic state than the one whose values are given: by 1.92 eV in HSE06 (net spin 0 μB), 1.89 eV in HISS (net spin 0 μB) and 1.79 eV in r²SCAN (net spin 0 μB).", "In the search for starts this pair at +3 and +2 lay above its separated parts at every Fermi level, so there it isn't bound, and would last only while they can't move.", "In HSE06, DD-r²SCAN and HISS the range of the electron's barrier includes an extension from a point at which two orbitals seem to mix, which tends to be too high.", "In HSE06, DD-r²SCAN and HISS the carrier changes its orbital on the defect between the minima. The curves keep to one orbital, so barriers beyond that change are less sure.", "In HSE06, DD-r²SCAN, HISS and r²SCAN an atom moves by over 0.6 Å, so one straight vibration describes the change only roughly.", "In r²SCAN the level lies outside the gap, so one of the two charges would give up its carrier to a band.", "In r²SCAN the carrier moves to other atoms on the way to the conduction band, and the curves follow it. Its first orbital might give a lower barrier.", "In r²SCAN the bound on the electron's barrier holds only on this straight line. Two parabolas with the mean relaxation energy would cross at under half that height, so a bent path may be far lower.", "In r²SCAN the curves leave out one or more points at or between the minima, from where the energy or slope breaks from their trend, so barriers beyond that are less sure."]}, "run_times": ["HSE06 relaxation and search for lower electronic states in our DFT code, 3 runs (160 atoms): 24 to 35 s each on one H100.", "HSE06 in our DFT code: both charges' relaxations, the points of both curves, and the searches for lower electronic states (160 atoms): 218 s on one H100.", "HSE06 relaxation of the perfect supercell, and band edges in the primitive cell, in our DFT code (160 atoms): 16 s on one H200.", "HSE06 electron–phonon couplings with the band edges in our DFT code (160 atoms): 58 s on one H100.", "DD-r²SCAN in our DFT code: both charges' relaxations, the points of both curves, and the searches for lower electronic states (160 atoms): 287 s on one H100.", "DD-r²SCAN relaxation of the perfect supercell, and band edges in the primitive cell, in our DFT code (160 atoms): 17 s on one H200.", "HISS in our DFT code: both charges' relaxations, the points of both curves, and the searches for lower electronic states (160 atoms): 270 s on one H100.", "HISS relaxation of the perfect supercell, and band edges in the primitive cell, in our DFT code (160 atoms): 34 s on one H200.", "r²SCAN in our DFT code: both charges' relaxations, the points of both curves, and the searches for lower electronic states (160 atoms): 881 s on 32 vCPUs (AMD EPYC 9755).", "r²SCAN relaxation of the perfect supercell, and band edges in the primitive cell, in our DFT code (160 atoms): 12 s on one H200."]}